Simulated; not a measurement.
{"formula": "KNaCuSi4O10", "space_group": "P-1", "property": "orbital make-up of the electronic states", "method": {"name": "r²SCAN+U (U = 3 eV on Cu), with Löwdin's projections of the states", "program": "our DFT code", "known_error": "In our tests on eleven compounds of Cr to Ni, VASP's U, which acts on other orbitals than our DFT code's, gave the d states 1 to 9 points more of the valence edge, in one made the lowest empty state another band's, and moved the d states' centre up by up to 0.4 eV and the anion's p down by up to 0.6 in the five where those were compared, while another choice of orbitals often changes a share by 10 to 60% of itself."}, "notes": ["Our DFT code projects the states on free atoms' orbitals, made orthogonal by Löwdin's method, and our own script averages over energy, so counts and shares are approximate.", "A shell's centre is the mean energy of the middle 80% of its filled states, over all its element's atoms, and its marks are the means around their 10% and 90% points. Its count includes its share of the bonds, so a formally empty shell has one too.", "What a shell has below the lowest energy that is counted, as in the 2s bands of N, O and F, is left out, so its count can be short.", "Energies are from the valence-band top, and states are counted down to −12 eV, or −17 for K 3p. A shell may have gaps between its marks, so its centre is a mean and needn't be a level. Weight in a distant band can pull a mark far out, and the centre too.", "The U lowers the filled states of the shell that it acts on and raises the empty ones, so these figures depend on its size.", "The shares of the highest filled and the lowest empty state are means over any states that are degenerate with them. Those within 0.3 eV can differ, since a flatter band nearby can outweigh that state.", "The rest of the states lies in shells that aren't named, such as most elements' outer s, or in no orbital, as between the atoms. Most metals' empty p shells aren't projected on, so their neighbours' counts and shares take in part of that weight.", "The remaining notes are on the crystal's structure and ground state.", "In our tests on ten oxides and oxychlorides of divalent Cu, the gap in r²SCAN with a U missed measured ones by 0.4 eV on average, and was from 1.0 too narrow to 0.4 too wide.", "r²SCAN+U can choose the wrong magnetic order, or give one to a crystal that really has none."], "caution": "The crystal's structure or ground state is in some doubt; see the notes after the results.", "structure": {"cell": {"a": 6.98, "b": 7.96, "c": 9.772, "alpha": 105.39, "beta": 99.19, "gamma": 114.21}, "sites": [["K", "2i", 0.1761, 0.2946, 0.4974], ["Na", "2i", 0.1629, 0.6251, 0.908], ["Cu", "2i", 0.3353, 0.3743, 0.0869], ["Si", "2i", 0.0623, 0.8542, 0.2229], ["Si", "2i", 0.3072, 0.6748, 0.3592], ["Si", "2i", 0.3483, 0.1153, 0.778], ["Si", "2i", 0.4615, 0.7843, 0.7121], ["O", "2i", 0.0546, 0.3039, 0.942], ["O", "2i", 0.0947, 0.0658, 0.7066], ["O", "2i", 0.1285, 0.7569, 0.339], ["O", "2i", 0.2116, 0.4559, 0.2447], ["O", "2i", 0.2804, 0.0551, 0.2441], ["O", "2i", 0.3323, 0.9036, 0.7777], ["O", "2i", 0.3579, 0.6835, 0.5303], ["O", "2i", 0.4199, 0.6072, 0.7691], ["O", "2i", 0.4621, 0.1649, 0.6501], ["O", "2i", 0.4699, 0.292, 0.9348]], "relaxed_in": "r²SCAN+U (U = 3 eV on Cu)", "starting_structure": "a measured one from the Crystallography Open Database"}, "values": {"filled_shells": {"K 3p": {"electrons_per_atom": 6.0, "centre_eV": -11.87, "lower_mark_eV": -12.0, "upper_mark_eV": -11.8}, "Cu 3d": {"electrons_per_atom": 9.2, "centre_eV": -2.82, "lower_mark_eV": -4.9, "upper_mark_eV": -0.9}, "Si 3p": {"electrons_per_atom": 0.9, "centre_eV": -5.21, "lower_mark_eV": -8.0, "upper_mark_eV": -2.0}, "O 2p": {"electrons_per_atom": 5.2, "centre_eV": -3.27, "lower_mark_eV": -7.1, "upper_mark_eV": -0.9}}, "shares_within_0.3_eV_of_the_valence_band_top_percent": {"O 2p": 73, "Cu 3d": 20, "Si 3p": 3, "the rest": 5}, "shares_within_0.3_eV_of_the_conduction_band_bottom_percent": {"Cu 3d": 70, "O 2p": 21, "Si 3p": 3, "the rest": 6}, "shares_of_the_highest_filled_state_percent": {"O 2p": 75, "Cu 3d": 19, "Si 3p": 2, "the rest": 4}, "shares_of_the_lowest_empty_state_percent": {"Cu 3d": 70, "O 2p": 19, "Si 3p": 3, "the rest": 7}, "other_spins_edge_below_the_valence_band_top_eV": 0.32, "other_spins_edge_above_the_conduction_band_bottom_eV": 1.69, "top_and_bottom_have_opposite_spins": true}, "ground_state": {"method": "r²SCAN+U", "program": "our DFT code", "energy_above_hull_meV_per_atom": 0, "magnetic_order": "ferromagnetic", "kind_of_order_is_decided_in_this_method": false}, "notes_on_the_results": {"notes": ["The highest energy at which K 3p holds most of the states is −11.79 eV, and the next band begins 1.90 eV above that.", "The remaining notes are on the crystal's structure and ground state.", "The magnetic order is undecided, since the lowest states are too close to rank with confidence.", "The gap depends on the order: in r²SCAN+U and on the same k-points, another state, with opposed spins and no net moment, has a gap that is 0.05 eV wider.", "The electrons with a U may settle in several states, and this is the lowest that a search found in this cell."]}, "run_times": {"this_property": ["Our DFT code, r²SCAN+U single point with density of states (34 atoms, 48 k-points, 504-point k-mesh for the density of states, spin-polarised): 4.0 min on 16 vCPUs (AMD EPYC)."]}}